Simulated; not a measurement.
{"formula": "Sr5SeS4", "space_group": "C2/m", "property": "band gap under pressure", "method": {"name": "r²SCAN+rVV10, from cells of slightly less and more volume with the shape and atoms relaxed, at 0 K", "program": "dft", "known_error": "In our tests of r²SCAN on nine mostly stiff crystals without moments, the gap's dE/d ln V was on average 1.0 eV from the measured one and its dE/dP 7 meV per GPa, though a soft crystal's error per GPa can be many times that."}, "notes": ["The remaining notes are on the crystal's structure and ground state.", "The gap in r²SCAN+rVV10 is typically 20 to 30% too narrow, by our tests."], "values": {"gap_slope_with_pressure_meV_per_GPa": -41.1, "gap_slope_with_log_volume_eV": 2.16, "least_direct_gap_slope_with_log_volume_eV": 1.71, "hydrostatic_bulk_modulus_GPa": 52.6}, "structure": {"cell": {"a": 14.216, "b": 4.285, "c": 10.502, "beta": 119.5}, "sites": [["Sr", "2a", 0, 0, 0], ["Sr", "4i", 0.2019, 0, 0.8045], ["Sr", "4i", 0.3969, 0, 0.6034], ["Se", "2c", 0, 0, 0.5], ["S", "4i", 0.2007, 0, 0.2981], ["S", "4i", 0.4008, 0, 0.0996]], "relaxed_in": "r²SCAN+rVV10", "starting_structure": "a calculated one from the Alexandria database"}, "ground_state": {"method": "r²SCAN+rVV10", "program": "dft", "energy_above_hull_meV_per_atom": 5, "band_gap_eV": 2.73, "magnetic_order": "none"}, "notes_on_the_results": {"notes": ["With 2% less and more volume (steps of 0.02 in ln V), and the shape and atoms relaxed, the pressure changes by +1.10 and −1.01 GPa, which is a bulk modulus of 52.6 GPa. Each 1% of volume changes a by 0.33%, b by 0.33% and c by 0.33%, and the angles too.", "The r²SCAN+rVV10 gap changes by −45 meV when squeezed and by +42 meV when stretched, so dE/d ln V is 2.16 eV and dE/dP is −41.1 meV per GPa.", "The least direct gap changes by −36 meV when squeezed and by +32 meV when stretched, so its dE/d ln V is 1.71 eV and its dE/dP is −32.5 meV per GPa."]}, "run_times": {"this_property": ["r²SCAN+rVV10 relaxation in a fixed cell, 7 runs (10 atoms, 144 k-points): from 9 s (1 step) to 23 s (3 steps) on 16 vCPUs (AMD EPYC), summing to 99 s.", "r²SCAN+rVV10 single point with band energies, 3 runs (10 atoms, 36 k-points, bands at 59 k-points): 7 to 9 s each on 16 vCPUs (AMD EPYC), summing to 25 s.", "Together these used 33 vCPU-minutes."]}}